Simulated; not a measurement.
{"formula": "MnSbSe4", "space_group": "P2/m", "property": "Bader charges", "method": {"name": "r²SCAN+rVV10, with Bader's analysis of the density", "program": "our DFT code", "known_error": "In our tests on over 100 crystals, our DFT code's and VASP's mean charges of an element differed by 0.01 e in the median, and by about 0.3 e at most, in perchlorates, where our DFT code's match a calculation with all the electrons."}, "notes": ["A Bader charge is not an oxidation state: in a salt it's usually smaller, and in an alloy it also counts how the atoms share the space.", "Our own script averages the atoms' charges, and gives any maximum of the density on a bond between two like atoms of a non-metal or metalloid to those atoms.", "Electrons between the atoms, as in an electride, count as an atom's unless the density has a maximum there.", "The values leave out spin–orbit coupling.", "The remaining notes are on the crystal's structure and ground state.", "Without a U, r²SCAN+rVV10 can turn an insulating sulfide or selenide with moments into a metal, as r²SCAN did GaV₄S₈ in our tests, though most such metals had no gap in HSE06 either.", "r²SCAN+rVV10 can give a metal moments that are too large, or that the real one lacks, and can choose the wrong order."], "values": {"mean_charges_e": {"Mn": 1.15, "Sb": 1.14, "Se": -0.57}, "mean_basin_volumes_Å3": {"Mn": 10.6, "Sb": 19.0, "Se": 28.1}}, "structure": {"cell": {"a": 5.903, "b": 3.71, "c": 6.495, "beta": 91.31}, "sites": [["Mn", "1a", 0, 0, 0], ["Sb", "1f", 0, 0.5, 0.5], ["Se", "2m", 0.262, 0, 0.3093], ["Se", "2n", 0.2426, 0.5, 0.8593]], "relaxed_in": "r²SCAN+rVV10", "starting_structure": "a calculated one from the Alexandria database"}, "ground_state": {"method": "r²SCAN+rVV10", "program": "our DFT code", "energy_above_hull_meV_per_atom": 37, "magnetic_order": "ferromagnetic"}, "run_times": {"this_property": ["Our DFT code, r²SCAN+rVV10 single point with Bader charges (6 atoms, 704 k-points, spin-polarised): 44 s on 16 vCPUs (AMD EPYC)."]}}